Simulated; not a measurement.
{"formula": "CoSbP", "space_group": "P2_1/c", "property": "Seebeck coefficient against doping and temperature", "of": {"carriers": "holes"}, "method": {"name": "Boltzmann equation at a constant relaxation time, on r²SCAN's bands with spin–orbit coupling", "program": "The DFT code and BoltzTraP2 26.3.1", "known_error": "In our tests on 18 doped crystals with gaps under 1 eV in r²SCAN, it missed 76 measured coefficients by 24 μV/K in the median, and nine in ten by under 100."}, "notes": ["BoltzTraP2 interpolated the bands from 585 k-points that symmetry leaves distinct, and misses further points near the edges by about 2 meV.", "The undoped values hang on the gap, and the coefficient above all on the assumption that electrons and holes have the same relaxation time.", "Each mass is that of one parabolic band with as many holes and the same conductivity or Seebeck coefficient. Those are of the holes alone, and count the undoped crystal's own among them.", "The values without an axis are for grains of all orientations side by side. In so low a symmetry the axes are the conductivity's principal ones, which are found anew at each doping and temperature.", "While one sign of carrier conducts, the coefficient depends on how the relaxation time changes with energy, and not on its length. The second set of values has scattering in proportion to the density of states, which in doped crystals missed measurements by more, nearly always falling short, and sometimes had the wrong sign.", "Doping only moves the Fermi level in the static crystal's bands, which is crude at 10²¹ per cm³. Phonon drag and polarons are left out, and whether the crystal can be so doped or so heated isn't calculated.", "The remaining notes are on the crystal's structure and ground state.", "r²SCAN puts the magnetic metals Cr, Fe and Co too low in energy beside many of their compounds, so one that has been made can seem unstable, most of all where that element is among its competing phases."], "caution": "Some of these results are doubtful; see the notes after them.", "structure": {"cell": {"a": 6.02, "b": 5.94, "c": 6.021, "beta": 114.91}, "sites": [["Co", "4e", 0.2014, 0.0183, 0.2026], ["Sb", "4e", 0.3442, 0.6271, 0.1401], ["P", "4e", 0.1443, 0.1419, 0.8342]], "relaxed_in": "r²SCAN", "starting_structure": "a calculated one from the Alexandria database"}, "values": {"net_doping_per_cm3": [1e+18, 1e+19, 1e+20, 1e+21], "seebeck_coefficient_microvolt_per_K": {"300 K": [358, 268, 107, 32], "600 K": [108, 177, 182, 78], "900 K": [62, 81, 175, 117]}, "seebeck_coefficient_with_scattering_by_density_of_states_microvolt_per_K": {"300 K": [356, 218, 63, -23], "600 K": [200, 208, 118, -11], "900 K": [148, 150, 136, 13]}, "seebeck_coefficient_by_axis_microvolt_per_K": {"best conducting": {"300 K": [358, 268, 107, 24], "600 K": [146, 204, 180, 67], "900 K": [120, 135, 189, 105]}, "second": {"300 K": [414, 266, 103, 39], "600 K": [206, 239, 181, 88], "900 K": [141, 154, 203, 128]}, "third": {"300 K": [200, 277, 118, 48], "600 K": [-151, -42, 193, 100], "900 K": [-165, -145, 65, 141]}}, "conductivity_over_relaxation_time_1e18_per_ohm_m_s": {"300 K": [0.099, 0.72, 6.8, 45], "600 K": [1.2, 1.5, 6.3, 43], "900 K": [4.5, 4.6, 7.0, 38]}, "conductivity_over_relaxation_time_by_axis_1e18_per_ohm_m_s": {"best conducting": {"300 K": [0.18, 1.3, 12, 75], "600 K": [2.1, 2.5, 11, 71], "900 K": [7.0, 7.3, 12, 62]}, "second": {"300 K": [0.087, 0.68, 6.2, 40], "600 K": [0.94, 1.2, 5.6, 39], "900 K": [3.4, 3.6, 6.0, 35]}, "third": {"300 K": [0.031, 0.19, 2.0, 20], "600 K": [0.66, 0.65, 2.0, 19], "900 K": [3.0, 2.9, 3.1, 17]}}, "undoped_seebeck_coefficient_microvolt_per_K": {"300 K": 189, "600 K": 98, "900 K": 60}, "undoped_seebeck_coefficient_with_scattering_by_density_of_states_microvolt_per_K": {"300 K": 310, "600 K": 198, "900 K": 148}, "undoped_seebeck_coefficient_by_axis_microvolt_per_K": {"best conducting": {"300 K": 181, "600 K": 137, "900 K": 118}, "second": {"300 K": 385, "600 K": 199, "900 K": 139}, "third": {"300 K": -111, "600 K": -163, "900 K": -167}}, "undoped_conductivity_over_relaxation_time_1e18_per_ohm_m_s": {"300 K": 0.058, "600 K": 1.2, "900 K": 4.4}, "undoped_conductivity_over_relaxation_time_by_axis_1e18_per_ohm_m_s": {"best conducting": {"300 K": 0.11, "600 K": 2.0, "900 K": 7.0}, "second": {"300 K": 0.043, "600 K": 0.91, "900 K": 3.4}, "third": {"300 K": 0.026, "600 K": 0.66, "900 K": 3.0}}, "undoped_carriers_of_each_sign_per_cm3": {"300 K": 5.7e+17, "600 K": 1.3e+19, "900 K": 5.5e+19}, "fermi_level_below_the_valence_band_top_eV": {"300 K": [-0.07, -0.01, 0.09, 0.33], "600 K": [-0.07, -0.05, 0.06, 0.3], "900 K": [-0.05, -0.05, 0.02, 0.26]}, "conductivity_mass_in_electron_masses": {"300 K": [0.39, 0.39, 0.42, 0.62], "600 K": [0.43, 0.43, 0.45, 0.66], "900 K": [0.52, 0.52, 0.53, 0.74]}, "seebeck_mass_in_electron_masses": {"300 K": [0.8, 0.8, 0.84, 1.1], "600 K": [0.88, 0.88, 0.92, 1.4], "900 K": [1.0, 1.0, 1.1, 1.5]}, "highest_power_factor_over_relaxation_time_1e10_W_per_m_K2_s": {"300 K": 7.7, "600 K": 26, "900 K": 52}, "doping_at_that_power_factor_per_cm3": {"300 K": 7e+19, "600 K": 1e+21, "900 K": 1e+21}, "seebeck_coefficient_at_that_power_factor_microvolt_per_K": {"300 K": 126, "600 K": 78, "900 K": 117}, "with_a_coefficient_of_at_least_100_microvolt_per_K": {"highest_power_factor_over_relaxation_time_1e10_W_per_m_K2_s": {"600 K": 24}, "doping_at_that_power_factor_per_cm3": {"600 K": 3e+20}, "seebeck_coefficient_at_that_power_factor_microvolt_per_K": {"600 K": 115}}, "gap_of_these_bands_eV": 0.2}, "ground_state": {"method": "r²SCAN", "program": "dft", "energy_above_hull_meV_per_atom": 34, "magnetic_order": "none"}, "notes_on_the_results": {"notes": ["The undoped crystal's own electrons and holes change the coefficient by 10 μV/K or more up to 10¹⁸ per cm³ at 300 K, up to 10¹⁹ at 600 K and up to 10²⁰ at 900 K, and the second set's often at heavier doping and lower temperature too. Those values hang on the gap, and on giving electrons and holes the same relaxation time. r²SCAN usually makes a gap too narrow. HSE06 gives these bands a gap of 0.28 eV.", "The bands have a gap of 0.20 eV, against a gap of 0.19 eV without spin–orbit coupling.", "Within 0.3 eV of their top, the valence bands have maxima at a point near k = (0.42, 0, −0.33) (2 valleys). Here k is in the reciprocal axes of the conventional cell. Valleys with a barrier of under 15 meV between them count as one.", "The highest power factor is sought among the dopings of 10¹⁷ to 10²¹ per cm³ that give the coefficient the carriers' own sign, and leave the Fermi level within 0.5 eV of the gap. At 600 and 900 K it is still rising at one of those limits. At 600 K its coefficient is under 100 μV/K in size, so the carriers' own conduction of heat would leave a poor thermoelectric.", "The remaining notes are on the crystal's structure and ground state.", "In r²SCAN, a gap as narrow as this crystal's is often half the real one, or less."]}, "run_times": {"this_property": ["r²SCAN+SOC single point with band energies, 5 runs (12 atoms, 90 k-points): from 18 s (bands at 65 k-points) to 71 s (bands at 148 k-points) on 16 vCPUs, summing to 3.5 min.", "BoltzTraP2, band interpolation and Boltzmann transport (12 atoms, 11 bands, 585 irreducible k-points): 7 s on 4 vCPUs (AMD EPYC).", "BoltzTraP2, band interpolation and search for valleys (12 atoms, 11 bands, 585 irreducible k-points): 4 s on 4 vCPUs (AMD EPYC).", "Together these used 56 vCPU-minutes."]}}